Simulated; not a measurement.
{"formula": "LiAuO2", "space_group": "I4_122", "property": "orbital make-up of the electronic states", "method": {"name": "r²SCAN, with Löwdin's projections of the states", "program": "our DFT code", "known_error": "In our tests on 61 crystals, our DFT code and VASP agreed within 0.05 eV on a centre and 1 point on a share nine times in ten, but another choice of orbitals often changes a share by 10 to 60% of itself, and typically moves a centre by 0.1 eV, or by 0.3 for an early metal's d and 0.7 for a metal's p."}, "notes": ["Our DFT code projects the states on free atoms' orbitals, made orthogonal by Löwdin's method, and our own script averages over energy, so counts and shares are approximate.", "A shell's centre is the mean energy of the middle 80% of its filled states, over all its element's atoms, and its marks are the means around their 10% and 90% points. Its count includes its share of the bonds, so a formally empty shell has one too.", "What a shell has below the lowest energy that is counted, as in the 2s bands of N, O and F, is left out, so its count can be short.", "Energies are from the valence-band top, and states are counted down to −12 eV. A shell may have gaps between its marks, so its centre is a mean and needn't be a level. Weight in a distant band can pull a mark far out, and the centre too.", "The shares of the highest filled and the lowest empty state are means over any states that are degenerate with them. Those within 0.3 eV can differ, since a flatter band nearby can outweigh that state.", "The rest of the states lies in shells that aren't named, such as most elements' outer s, or in no orbital, as between the atoms. Most metals' empty p shells aren't projected on, so their neighbours' counts and shares take in part of that weight.", "These states are calculated without spin–orbit coupling, which would split Au 5d.", "The remaining notes are on the crystal's structure and ground state.", "In our tests on compounds of Rh, Ir, Pd, Pt or Au with oxygen or a halogen, the gap in r²SCAN was typically 30 to 50% narrower than HSE06's, which may itself be too wide.", "With spin–orbit coupling a gap in r²SCAN is usually too narrow, so it needn't be nearer the real one than the gap without."], "caution": "The crystal's structure or ground state is in some doubt; see the notes after the results.", "structure": {"cell": {"a": 4.211, "c": 10.593}, "sites": [["Li", "4a", 0, 0, 0], ["Au", "4b", 0, 0, 0.5], ["O", "8f", 0.7538, 0.25, 0.125]], "relaxed_in": "r²SCAN", "starting_structure": "a calculated one from the Materials Project"}, "values": {"filled_shells": {"Au 5d": {"electrons_per_atom": 8.8, "centre_eV": -3.73, "lower_mark_eV": -6.2, "upper_mark_eV": -0.9}, "O 2p": {"electrons_per_atom": 5.0, "centre_eV": -2.64, "lower_mark_eV": -6.1, "upper_mark_eV": -0.4}}, "shares_within_0.3_eV_of_the_valence_band_top_percent": {"O 2p": 67, "Au 5d": 30, "the rest": 3}, "shares_within_0.3_eV_of_the_conduction_band_bottom_percent": {"O 2p": 44, "Au 5d": 42, "the rest": 14}, "shares_of_the_highest_filled_state_percent": {"O 2p": 65, "Au 5d": 32, "the rest": 2}, "shares_of_the_lowest_empty_state_percent": {"Au 5d": 44, "O 2p": 41, "the rest": 15}}, "ground_state": {"method": "r²SCAN", "program": "our DFT code", "energy_above_hull_meV_per_atom": 17, "magnetic_order": "none"}, "notes_on_the_results": {"notes": ["The remaining notes are on the crystal's structure and ground state.", "The crystal lies 17 meV per atom above another structure of this formula, one built by analogy with a form of LiAgO₂, in space group P4_2/mmc."]}, "run_times": {"this_property": ["Our DFT code, r²SCAN single point with density of states (8 atoms, 7×7×7 k-mesh, 14×14×14 k-mesh for the density of states): 7 s on 16 vCPUs (AMD EPYC)."]}}